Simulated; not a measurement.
{"formula": "RhTeAt", "space_group": "C2/m", "property": "spin–orbit splittings at the band edges", "method": {"name": "r²SCAN with spin–orbit coupling", "program": "dft", "known_error": "In our tests on 11 semiconductors with no atom heavier than tellurium, r²SCAN's split-off energies were typically 5% under the measured ones (in Carrier and Wei, arXiv:cond-mat/0403409), while its gaps are usually too narrow, and its spin splittings have had only one test against measurement (Sakano et al., arXiv:1205.3005)."}, "notes": ["The bands, and so the gap, were made self-consistent with spin–orbit coupling, with no atom moved.", "The remaining notes are on the crystal's structure and ground state.", "Nearly all the compounds of At from which the hull is built are copies of like elements' compounds, so a missing competing phase is likelier than usual.", "Spin–orbit coupling, left out unless a result names it, is strong in At. In our r²SCAN tests it raised four astatides' formation energies by 0.2 eV per At atom, lowered KAtF₄'s by as much, and narrowed the astatides' gaps by up to 0.9 eV.", "With spin–orbit coupling a gap in r²SCAN+rVV10 is usually too narrow, so it needn't be nearer the real one than the gap without."], "caution": "The crystal's structure or ground state is in some doubt; see the notes after the results.", "values": {"r²SCAN_gap_without_the_coupling_eV": 0.24, "r²SCAN_gap_with_the_coupling_eV": 0.0}, "structure": {"cell": {"a": 14.383, "b": 3.924, "c": 7.051, "beta": 118.79}, "sites": [["Rh", "4i", 0.2495, 0, 0.2387], ["Te", "4i", 0.1473, 0, 0.8196], ["At", "4i", 0.3782, 0, 0.7012]], "relaxed_in": "r²SCAN+rVV10", "starting_structure": "a guess, made by putting other elements into another crystal's structure, with its cell estimated from like compounds, by learned potentials and a fit to DFT's volumes"}, "ground_state": {"method": "r²SCAN+rVV10", "program": "dft", "energy_above_hull_meV_per_atom": 6, "magnetic_order": "none"}, "notes_on_the_results": {"notes": ["With the coupling any gap is under 0.05 eV in this functional, so there are no band edges to tell of.", "The remaining notes are on the crystal's structure and ground state.", "In r²SCAN+rVV10, a gap as narrow as this crystal's is often half the real one, or less.", "Spin–orbit coupling takes the ground state's density of states at the Fermi level from 0.00 to 0.15 per eV per atom."]}, "run_times": {"this_property": ["r²SCAN single point, 2 runs (6 atoms): 9 s (48 k-points) and 19 s (240 k-points) on 4 vCPUs (Intel Xeon).", "r²SCAN single point with band energies (6 atoms, 135 k-points, bands at 215 k-points): 8 s on 16 vCPUs (AMD EPYC).", "r²SCAN single point with band energies, 2 runs (6 atoms, 135 k-points): 16 s (bands at 29 k-points) and 21 s (bands at 34 k-points) on 4 vCPUs (Intel Xeon).", "r²SCAN+SOC single point with band energies (6 atoms, 96 k-points, with a search for the band edges over many further k-points): 4.5 min on 16 vCPUs (Intel Xeon).", "Together these used 78 vCPU-minutes."]}}